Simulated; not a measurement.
{"formula": "NbV5Ir2", "space_group": "P-4m2", "property": "Bader charges", "method": {"name": "r²SCAN, with Bader's analysis of the density", "program": "our DFT code", "known_error": "In our tests on over 100 crystals, our DFT code's and VASP's mean charges of an element differed by 0.01 e in the median, and by about 0.3 e at most, in perchlorates, where our DFT code's match a calculation with all the electrons."}, "notes": ["A Bader charge is not an oxidation state: in a salt it's usually smaller, and in an alloy it also counts how the atoms share the space.", "Our own script averages the atoms' charges, and gives any maximum of the density on a bond between two like atoms of a non-metal or metalloid to those atoms.", "Electrons between the atoms, as in an electride, count as an atom's unless the density has a maximum there.", "The values leave out spin–orbit coupling."], "values": {"mean_charges_e": {"Nb": 0.76, "V": 0.8, "Ir": -2.38}, "mean_basin_volumes_Å3": {"Nb": 13.8, "V": 10.6, "Ir": 22.9}}, "structure": {"cell": {"a": 4.822, "c": 4.849}, "sites": [["Nb", "1a", 0, 0, 0], ["V", "1d", 0, 0, 0.5], ["V", "4k", 0.2521, 0.5, 0.2533], ["Ir", "2g", 0, 0.5, 0.7437]], "relaxed_in": "r²SCAN", "starting_structure": "a calculated one from the Open Quantum Materials Database"}, "ground_state": {"method": "r²SCAN", "program": "our DFT code", "energy_above_hull_meV_per_atom": 40, "magnetic_order": "none"}, "run_times": {"this_property": ["Our DFT code, r²SCAN single point with Bader charges (8 atoms, 700 k-points): 26 s on 4 vCPUs (AMD EPYC)."]}}